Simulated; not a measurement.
{"formula": "MgCuAs", "space_group": "P4/nmm", "property": "point defect", "of": {"defect": "C on As's site"}, "method": {"name": "HSE06 supercell at one k-point, with the atoms held where r²SCAN left them after a search in PBEsol, and corrected for its size", "program": "VASP 6.6.1, with our DFT code for the band gap and the permittivities, and pydefect 0.10.1 for the correction"}, "notes": ["Charges from +1 to −1 were calculated, in a supercell of 48 atoms whose images lie 10.1 Å apart. There, at one mean-value k-point, away from Γ, VASP relaxed eight defect structures with PBEsol, and then, with r²SCAN, the best at each charge that the defect held. A relaxation stops, often at its first step in the second functional, once it is predicted to gain under 4 meV more in the first or 8 meV in the second, and that gain is counted. One that runs out of steps may have up to 50 meV left. The size correction (after Kumagai and Oba) uses a static permittivity of 22 to 26 by axis, from our DFT code's perturbation theory with r²SCAN. That functional gives this crystal a direct gap of only 0.12 eV, so the permittivity is a rough one, from a coarse k-mesh that avoids the points of high symmetry.", "Only the nearest neighbours are listed, so longer bonds may be left out.", "A shallow level's depth isn't the hybrid's own, since the model takes its mass and permittivity from the study in r²SCAN.", "The remaining notes are on the crystal's structure and ground state.", "A real form can lie above another if it is made at high pressure or temperature. DFT can also misrank two forms, as r²SCAN puts rutile above anatase, and hcp Co above bcc."], "caution": "Some of these results are doubtful; see the notes after them.", "values": {"host_band_gap_eV": 0.23, "stable_charges": [0, -1], "transition_levels": [{"charges": "0/-1", "above_valence_band_eV": 0.0, "below_conduction_band_eV": 0.23, "kind": "shallow acceptor"}]}, "structure": {"origin_choice": 2, "cell": {"a": 3.961, "c": 6.266}, "sites": [["Mg", "2c", 0.25, 0.25, 0.3209], ["Cu", "2a", 0.75, 0.25, 0], ["As", "2c", 0.25, 0.25, 0.7466]], "relaxed_in": "r²SCAN", "starting_structure": "a calculated one from the Materials Project"}, "ground_state": {"method": "r²SCAN", "program": "our DFT code", "energy_above_hull_meV_per_atom": 22, "magnetic_order": "none"}, "notes_on_the_results": {"notes": ["VASP then ran HSE06 on two of the defect's structures and on the perfect cell, with the atoms held. Those are the states that were stable in r²SCAN or might become so, and the hybrid hasn't tested any other charge. The valence-band top is the perfect cell's highest level, moved by r²SCAN's step from its k-point to the true top, and the gap of 0.2 eV is HSE06's by our DFT code.", "As the Fermi level rises through the gap, the defect's charge goes from 0 to −1. (0/−1) is shallow: no deeper state of its hole was found, and a hydrogen-like model with a calculated band mass of 0.26 free-electron masses binds it by under 0.01 eV. No positive state was found to be stable in the gap.", "Counting from the valence-band top, the study from r²SCAN's energies, in the same gap, has (0/−1) shallow, under 0.01 eV from the valence-band top by a hydrogen-like model.", "At a charge of −1, it has 4 Cu at 2.34 Å and 5 Mg at 2.38 to 2.56 Å, where As had 4 Cu at 2.54 Å and 5 Mg at 2.67 to 2.83 Å.", "In HSE06 some of the charge is in a band at a charge of 0, so that state is left out.", "These further numbers aren't settled. A state at a charge of 0 isn't counted, since some of the charge is in a band. If it is counted, then by HSE06's own states, at 0 and −1, (0/−1) lies 0.42 eV inside the valence band. The energy of so spread a hole depends on the cell. At its one k-point, the perfect crystal's highest filled level lies 0.73 eV below the valence-band top, and the hole gains up to 0.17 eV by exchange with itself.", "The remaining notes are on the crystal's structure and ground state.", "Another structure of this formula, in space group Pnma, lies 7 meV per atom below the crystal.", "In r²SCAN, a gap as narrow as this crystal's is often half the real one, or less."], "on_the_method": {"known_error": "Only two deep acceptors' levels were checked, which were 0.06 and 0.13 eV deeper than measured."}}, "run_times": {"this_property": ["Our DFT code, r²SCAN single point (6 atoms, 96 k-points): 6 s on 4 vCPUs (AMD EPYC).", "Our DFT code, HSE06 single point with band energies, 2 runs (6 atoms, 245 k-points, bands at 5 k-points): 74 s to 1.7 min each on 16 vCPUs (AMD EPYC).", "Our DFT code, r²SCAN single point with band energies (6 atoms, 216 k-points, bands at 4 k-points): 7 s on 4 vCPUs (AMD EPYC).", "Our DFT code, r²SCAN DFPT permittivity and Born charges with their ground state (6 atoms, 108 k-points): 3.4 min on 4 vCPUs (AMD EPYC).", "Our DFT code, r²SCAN DFPT Γ-point phonons with their ground state (6 atoms, 108 k-points): 4.2 min on 4 vCPUs (AMD EPYC).", "pydefect, finite-size charge corrections, 8 runs: 2 to 3 s each on 4 vCPUs (AMD EPYC), summing to 17 s.", "Its runs, timed or not, include those on the perfect crystal, and the semilocal search for the defect's structures."]}}